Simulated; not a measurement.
{"formula": "La2Rh5B4", "space_group": "Fmmm", "property": "orbital make-up of the electronic states", "method": {"name": "r²SCAN, with Löwdin's projections of the states", "program": "our DFT code", "known_error": "In our tests on 61 crystals, our DFT code and VASP agreed within 0.05 eV on a centre and 1 point on a share nine times in ten, but another choice of orbitals often changes a share by 10 to 60% of itself, and typically moves a centre by 0.1 eV, or by 0.3 for an early metal's d and 0.7 for a metal's p."}, "notes": ["Our DFT code projects the states on free atoms' orbitals, made orthogonal by Löwdin's method, and our own script averages over energy, so counts and shares are approximate.", "A shell's centre is the mean energy of the middle 80% of its filled states, over all its element's atoms, and its marks are the means around their 10% and 90% points. Its count includes its share of the bonds, so a formally empty shell has one too.", "Energies are from the Fermi level, and states are counted down to −12 eV, or −17 for La 5d and B 2p. A shell may have gaps between its marks, so its centre is a mean and needn't be a level. Weight in a distant band can pull a mark far out, and the centre too.", "Densities of states are of both spins, and are converged to about 5%, except beside narrow peaks and in dips. Those at the Fermi level are averaged over about 0.1 eV, so beside a steep edge they take in its tail.", "The rest of the states lies in shells that aren't named, such as most elements' outer s, or in no orbital, as between the atoms. Most metals' empty p shells aren't projected on, so their neighbours' counts and shares take in part of that weight.", "The d shell of La is wide enough to take in part of the neighbours' states, so its weight in the filled states and at the Fermi level can be too high.", "The f shell of La is empty in the free atom, so its count is mixed in from other states, and its weight in the filled states and at the Fermi level depends much on the projection."], "values": {"filled_shells": {"La 5d": {"electrons_per_atom": 2.0, "centre_eV": -3.29, "lower_mark_eV": -7.5, "upper_mark_eV": -0.7}, "La 4f": {"electrons_per_atom": 0.2, "centre_eV": -2.48, "lower_mark_eV": -5.6, "upper_mark_eV": -0.5}, "Rh 4d": {"electrons_per_atom": 8.1, "centre_eV": -3.71, "lower_mark_eV": -6.5, "upper_mark_eV": -1.8}, "B 2p": {"electrons_per_atom": 2.3, "centre_eV": -4.18, "lower_mark_eV": -6.4, "upper_mark_eV": -1.2}}, "states_at_the_fermi_level_per_eV_per_atom": 0.34, "mean_states_per_eV_per_atom_in_ranges_from_the_fermi_level": {"−1.5 to 0 eV": 0.31, "−0.3 to 0 eV": 0.24, "0 to 0.3 eV": 0.4, "0 to 1.5 eV": 0.65}, "shares_at_the_fermi_level_percent": {"Rh 4d": 40, "La 5d": 31, "B 2p": 17, "La 4f": 5, "the rest": 7}, "states_at_the_fermi_level_per_eV_per_atom_of_its_element": {"La 5d": 0.58, "La 4f": 0.091, "Rh 4d": 0.3, "B 2p": 0.16}}, "structure": {"cell": {"a": 5.52, "b": 10.048, "c": 11.31}, "sites": [["La", "8i", 0, 0, 0.3571], ["Rh", "4a", 0, 0, 0], ["Rh", "8e", 0.25, 0.25, 0], ["Rh", "8f", 0.25, 0.25, 0.25], ["B", "16m", 0, 0.1626, 0.1293]], "relaxed_in": "r²SCAN", "starting_structure": "a measured one from the Crystallography Open Database"}, "ground_state": {"method": "r²SCAN", "program": "our DFT code", "energy_above_hull_meV_per_atom": 0, "magnetic_order": "none"}, "notes_on_the_results": {"notes": ["Within 1.5 eV of the Fermi level the density of states, per eV and atom and averaged over about 0.1 eV, is highest (0.82) at +1.40 eV. Within 1.5 eV of the Fermi level it is lowest (0.11) at −0.55 eV."]}, "run_times": {"this_property": ["Our DFT code, r²SCAN single point with density of states (11 atoms, 8×8×8 k-mesh, 15×15×15 k-mesh for the density of states): 36 s on 16 vCPUs (AMD EPYC)."]}}